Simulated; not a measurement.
{"formula": "ZrTe2", "space_group": "R-3m", "property": "relaxed structure and formation energy", "method": {"name": "r²SCAN+rVV10", "program": "dft", "known_error": "On layered crystals in our tests, it missed measured formation enthalpies by 0.08 eV per atom and volumes by 1.9% on average. Its competing phases and elements may have used one too. Put on one zero, their energies agreed within 0.13 meV per atom in nine of ten, but about one magnetic run in fifty ended in another state."}, "notes": ["The values with spin–orbit coupling rest on a further run, with no atom moved. All the others leave it out.", "The hull is built from a list of measured and predicted phases of these elements, in the same method. Most of those were relaxed by a learned potential and then loosely by DFT, which in a few left the potential's cell as it was.", "In our tests the cohesive energies of 22 transition metals missed by 0.4 eV per atom on average, and a compound carries its elements' errors in proportion.", "The states at the Fermi level are averaged over about 0.1 eV.", "The formation energy is relative to ω-Zr (lower in r²SCAN+rVV10 than its usual form) and trigonal Te."], "values": {"formation_energy_eV_per_atom": -1.041, "energy_above_hull_meV_per_atom": 15, "cohesive_energy_eV_per_atom": 4.7, "band_gap_eV": 0.0, "states_at_fermi_level_per_eV_per_atom": 0.19, "unenhanced_sommerfeld_coefficient_mJ_per_K2_per_mol_of_atoms": 0.45, "density_g_per_cm3": 5.98, "volume_Å3_per_atom": 32.08, "magnetic_order": "none", "formation_energy_with_spin_orbit_eV_per_atom": -1.037, "band_gap_with_spin_orbit_eV": 0.0, "states_at_fermi_level_with_spin_orbit_per_eV_per_atom": 0.23, "dimensions_of_bonding": 2, "is_polar": false, "nearest_neighbours_Å": {"Zr–Te": 2.91}, "neighbours": {"Zr": "6 Te at 2.91 Å [ZrTe₆ octahedron, angles 87 to 93°]", "Te": "3 Zr at 2.91 Å"}, "shortest_distances_of_other_pairs_Å": {"Zr–Zr": 3.99}, "lowest_mixture_of_other_formulas": [{"formula": "Zr5Te8", "space_group": "C2/m", "share_of_atoms": 0.619, "formation_energy_eV_per_atom": -1.08, "structure_is_by_analogy": true}, {"formula": "ZrTe3", "space_group": "P2_1/m", "share_of_atoms": 0.381, "formation_energy_eV_per_atom": -0.831, "structure_is_from": "the Materials Project"}], "energy_above_that_mixture_meV_per_atom": -57}, "measured": ["Measured on ZrTe2 (P-3m1): cohesive energy 4.58 eV per atom (heats of formation).", "Measured on ZrTe2 (P-3m1): density 6.38 g/cm³.", "Measured on ZrTe2 (P-3m1): formation enthalpy -294.1 kJ/mol, or -1.016 eV/atom (powder, 298.15 K, fluorine combustion calorimetry).", "Measured on ZrTe2 (P-3m1): formation enthalpy -294.1 kJ/mol (powder, 298.15 K, fluorine combustion calorimetry)."], "structure": {"cell": {"a": 3.989, "c": 20.943}, "sites": [["Zr", "3a", 0, 0, 0], ["Te", "6c", 0, 0, 0.2487]], "relaxed_in": "r²SCAN+rVV10", "before_relaxation": {"source": "a calculated one from the Alexandria database", "space_group": "C2/m", "cell": {"a": 6.876, "b": 3.969, "c": 7.632, "beta": 103.76}, "sites": [["Zr", "2a", 0, 0, 0], ["Te", "4i", 0.2688, 0, 0.7558]]}}, "notes_on_the_results": {"notes": ["DFT reaches this structure both by itself and after a learned potential has taken the relaxation's first steps. No distortion of lower symmetry was looked for, except any that an order of spins or orbitals brings, so the crystal may be unstable against one.", "The crystal's relaxation began in space group C2/m with 3 atoms in the primitive cell, and ended within 0.03 Å of the higher symmetry of space group R-3m.", "The strongest bonds, judged by their lengths, form layers, and the shortest contact between those is Te–Te at 4.14 Å.", "The crystal lies 15 meV per atom above another structure of this formula, one from the Materials Project in space group P-3m1. That structure has a formation energy of −1.057 eV per atom and 30.9 Å³ per atom, and is listed with 3 atoms in its primitive cell. On its own mesh of k-points, that structure's gap is zero in r²SCAN+rVV10. The Materials Project or the COD lists a sample in that space group.", "No lower state came from starting with parallel spins.", "It has no gap, as the valence and conduction bands overlap, by at least 0.47 eV.", "With spin–orbit coupling it has no gap, as the valence and conduction bands overlap by at least 0.79 eV. Without it there is none, as they overlap by at least 0.47 eV. The two overlaps come from different k-points, so a change in them needn't all be the coupling's."]}, "run_times": {"relaxation_and_ground_state": ["The learned potential PET-MAD, first guess at the structure, which DFT may not use (3 atoms): 16 s on 4 vCPUs (AMD EPYC).", "r²SCAN+rVV10 single point, 5 runs (3 atoms): from 6 s (375 k-points, light settings) to 12 s (375 k-points, spin-polarised, light settings) on 4 vCPUs (AMD EPYC), summing to 49 s.", "r²SCAN+rVV10 relaxation, 3 runs (3 atoms): from 9 s (400 k-points, 5 steps) to 50 s (2,312 k-points, 5 steps) on 16 vCPUs, summing to 70 s.", "r²SCAN+rVV10 relaxation, 2 runs (3 atoms, 5 steps): 9 s (147 k-points) and 11 s (192 k-points) on 4 vCPUs (AMD EPYC).", "r²SCAN+rVV10 single point with band energies, 2 runs (3 atoms, 500 k-points): 14 s (bands at 649 k-points) and 26 s (bands at 2,121 k-points) on 16 vCPUs (AMD EPYC).", "r²SCAN+rVV10 single point with band energies (3 atoms, 500 k-points, bands at 17 k-points): 11 s on 4 vCPUs (AMD EPYC).", "r²SCAN+rVV10 single point with density of states (3 atoms, 1,575 k-points): 11 s on 16 vCPUs (AMD EPYC).", "r²SCAN+rVV10+SOC single point with density of states (3 atoms, 1,575 k-points): 25 s on 16 vCPUs (AMD EPYC).", "r²SCAN+rVV10+SOC single point with band energies (3 atoms, 1,575 k-points, bands at 10 k-points): 22 s on 16 vCPUs (AMD EPYC).", "Together these used 51 vCPU-minutes."]}}